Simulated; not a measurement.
{"formula": "Ga4TeSe3", "space_group": "P6_3mc", "property": "spin–orbit splittings at the band edges", "method": {"name": "r²SCAN with spin–orbit coupling", "program": "dft", "known_error": "In our tests on 11 semiconductors with no atom heavier than tellurium, r²SCAN's split-off energies were typically 5% under the measured ones (in Carrier and Wei, arXiv:cond-mat/0403409), while its gaps are usually too narrow, and its spin splittings have had only one test against measurement (Sakano et al., arXiv:1205.3005)."}, "notes": ["The bands, and so the gap, were made self-consistent with spin–orbit coupling, with no atom moved.", "The remaining notes are on the crystal's structure and ground state.", "Without spin–orbit coupling, a narrow gap in r²SCAN+rVV10 of a compound of Sb, Te, Hg or Tl can be too wide as well as too narrow.", "With spin–orbit coupling a gap in r²SCAN+rVV10 is usually too narrow, so it needn't be nearer the real one than the gap without."], "values": {"r²SCAN_gap_without_the_coupling_eV": 1.07, "r²SCAN_gap_with_the_coupling_eV": 0.86, "valence_top_at": "Γ", "conduction_bottom_at": "Γ", "valence_spin_splitting_meV": 0, "conduction_spin_splitting_meV": 0, "conduction_spin_splitting_coefficient_α_eV_Å": 0.07}, "structure": {"cell": {"a": 3.839, "c": 32.535}, "sites": [["Ga", "2a", 0, 0, 0], ["Ga", "2a", 0, 0, 0.0748], ["Ga", "2b", "1/3", "2/3", 0.2433], ["Ga", "2b", "1/3", "2/3", 0.3178], ["Te", "2a", 0, 0, 0.3596], ["Se", "2a", 0, 0, 0.2088], ["Se", "2b", "1/3", "2/3", 0.4655], ["Se", "2b", "1/3", "2/3", 0.6091]], "relaxed_in": "r²SCAN+rVV10", "starting_structure": "a calculated one, made by putting other elements into a structure from the Materials Project or the Crystallography Open Database and relaxing it with the learned potential PET-OMat"}, "ground_state": {"method": "r²SCAN+rVV10", "program": "dft", "energy_above_hull_meV_per_atom": 25, "magnetic_order": "none"}, "notes_on_the_results": {"notes": ["Without the coupling, neither edge is a threefold level that lies clear of the other bands, so no split-off energy is given.", "Spins at the valence edge: the band's two branches lie within 1 meV of each other. At Γ the level is fourfold, or nearly, so no one linear coefficient describes it.", "Spins at the conduction edge: the band's two branches lie within 1 meV of each other. Near Γ they part by 2αk, with a linear coefficient α of 0.07 eV Å across [0 0 1] and next to nothing along it. The spins circle round the point at right angles to k, in Rashba's pattern. Their component along any one axis makes up at most 50% of their squared length, with each direction of k weighted by its splitting squared. Rashba's pattern makes up 100% of the spins' squared length, with the same weights."]}, "run_times": {"this_property": ["r²SCAN single point, 2 runs (16 atoms): 12 s (36 k-points) and 23 s (200 k-points) on 4 vCPUs (AMD EPYC).", "r²SCAN single point with band energies, 2 runs (16 atoms, 36 k-points): 14 s (bands at 3 k-points) and 44 s (bands at 42 k-points) on 4 vCPUs.", "r²SCAN+SOC single point with band energies (16 atoms, 36 k-points, with a search for the band edges over many further k-points): 71 s on 16 vCPUs (AMD EPYC).", "Together these used 25 vCPU-minutes."]}}